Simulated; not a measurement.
{"formula": "RbSb", "space_group": "P2_12_12_1", "property": "relaxed structure and ground state", "method": {"name": "vdW-DF-cx", "program": "VASP 6.6.1", "in_general": "The crystal is relaxed with density functional theory in VASP, a plane-wave PAW code, using vdW-DF-cx, a nonlocal van der Waals functional, with spin. DFT starts from a learned potential's guess (PET-MAD or PET-OMat) where that lies near the starting structure, and from the starting structure too where the guess goes far. A few collinear magnetic orders are tried wherever a moment survives, and the relaxation keeps the starting symmetry unless such an order lowers it. All this is at 0 K, for perfectly ordered crystals, without zero-point energy, spin–orbit coupling or a Hubbard U. VASP gives the energies, forces and stresses, and our own optimiser moves the atoms and the cell, with the stress corrected for the finite cutoff."}, "values": {"volume_Å3_per_atom": 41.73, "density_g_per_cm3": 4.12, "formation_energy_eV_per_atom": -0.445, "band_gap_eV": 0.63, "least_direct_gap_eV": 0.63, "magnetic_order": "none"}, "structure": {"cell": {"a": 7.207, "b": 7.243, "c": 12.792}, "sites": [["Rb", "4a", 0.0905, 0.0998, 0.4179], ["Rb", "4a", 0.174, 0.3469, 0.7882], ["Sb", "4a", 0.0889, 0.553, 0.535], ["Sb", "4a", 0.1754, 0.1666, 0.1214]], "relaxed_in": "vdW-DF-cx", "starting_structure": "a measured one from the Crystallography Open Database", "before_relaxation": {"space_group": "P2_12_12_1", "cell": {"a": 7.197, "b": 7.315, "c": 12.815}, "sites": [["Rb", "4a", 0.0926, 0.1028, 0.4169], ["Rb", "4a", 0.1744, 0.3443, 0.7866], ["Sb", "4a", 0.0897, 0.5551, 0.5341], ["Sb", "4a", 0.174, 0.1701, 0.1194]]}}, "measured": ["Measured at an unlisted temperature: a = 7.197 Å, b = 7.315 Å and c = 12.815 Å (Zeitschrift für Naturforschung B 34, 1678, 1979; COD 7221396). The relaxed volume is 1.0% smaller. In the measured cell, the relaxed fractional coordinates put every atom within 0.04 Å of its measured place."], "notes_on_the_results": {"notes": ["Relaxed RbSb: space group P2_12_12_1, 16 atoms in the primitive cell, 41.73 Å³ per atom, 4.12 g/cm³", "Neighbours: Rb1 has 7 Sb at 3.61 to 4.23 Å and 6 Rb (2 at 4.01 and 4 at 4.60 to 4.70 Å) [1 more Sb at 4.56 Å]. Rb2 has 8 Sb (5 at 3.62 to 3.80 and 3 at 4.26 to 4.46 Å) and 6 Rb (2 at 4.01 and 4 at 4.51 to 4.66 Å). Sb1 has 2 Sb at 2.87 and 2.88 Å (117° apart) and 6 Rb at 3.61 to 3.83 Å [1 more Rb at 4.23 Å]. Sb2 has 2 Sb at 2.87 and 2.88 Å (109° apart) and 9 Rb at 3.65 to 4.56 Å.", "Formation energy: −0.445 eV per atom, from bcc Rb (space group Im-3m) and rhombohedral Sb (space group R-3m).", "Magnetism: no moments survive from a start with parallel spins.", "Band gap (vdW-DF-cx): 0.63 eV, direct, at Γ."]}, "run_times": {"this_calculation": ["VASP, vdW-DF-cx single point (16 atoms, 8 k-points, spin-polarised, light settings): 1.9 min on 32 vCPUs (AMD EPYC).", "The learned potential PET-OMat, finite-difference Hessian to precondition DFT's relaxation, 2 runs (16 atoms): 8 s each on 4 vCPUs (Intel Xeon).", "VASP, vdW-DF-cx relaxation, 2 runs (16 atoms): 5.9 min (36 k-points, 3 steps) and 6.9 min (18 k-points, 4 steps) on 32 vCPUs (AMD EPYC).", "VASP, vdW-DF-cx single point with band energies (16 atoms, 36 k-points, bands at 76 k-points): 27 min on 32 vCPUs (AMD EPYC).", "Together these used 22 vCPU-hours."]}}